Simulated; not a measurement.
{"formula": "La3Zn2Ge2", "space_group": "Immm", "property": "magnetic ground state among collinear orders", "method": {"name": "r²SCAN", "program": "dft", "known_error": "On metals with no moment on V to Ni or in an f shell in our tests, it told rightly whether a magnet has a net moment or is an antiferromagnet in 4 of 7, gave moments to 7 of 18 that have no magnetic order, and made weak magnets' moments several times too large. Its competing phases and elements may have used any of our builds. Put on one zero, their energies agreed within 0.13 meV per atom in nine of ten, but about one magnetic run in fifty ended in another state."}, "notes": ["The moments are spins alone, and a site's is that within a sphere whose radius is about 0.4 of its atom's shortest bond.", "A label such as La2 counts that element's sites, in the structure's order."], "caution": "Some of these results are doubtful; see the notes after them.", "values": {"magnetic_order": "antiferromagnetic", "kind_of_order_is_decided_in_this_method": true, "net_moment_μB_per_formula_unit": 0.0, "site_moments_μB": {"La2": [0.23, -0.23], "Zn": [0.03, -0.03]}, "list_of_orders": [{"order": "the ground state's order (spins opposed in all of the La2–La2 pairs at 7.01 Å)", "energy_meV_per_magnetic_atom": -8.5}, {"order": "weak moments (0.1 μB on La)", "energy_meV_per_magnetic_atom": 0}, {"order": "no moments", "energy_meV_per_magnetic_atom": 19.0}]}, "structure": {"cell": {"a": 4.229, "b": 4.463, "c": 18.922}, "sites": [["La", "2a", 0, 0, 0], ["La", "4j", 0.5, 0, 0.1861], ["Zn", "4i", 0, 0, 0.4357], ["Ge", "4j", 0.5, 0, 0.3601]], "relaxed_in": "r²SCAN", "starting_structure": "a calculated one from the Alexandria database"}, "ground_state": {"method": "r²SCAN", "program": "dft", "energy_above_hull_meV_per_atom": 8}, "notes_on_the_results": {"notes": ["By their coarse meshes of k-points, the list's energies can be several meV off.", "Spins are parallel out to 6.15 Å, and opposed in all of the La2–La2 pairs at 7.04 Å and in none at 7.15 Å. The spins form (001) layers 2.4 to 7.0 Å apart, two up and two down. Only some starts reach its moments, and DFT often gives such a metal moments that the real one lacks, so this one's may not be real.", "This is the lowest state found from 11 collinear starts. The list's distances and energies, per magnetic atom, are from rougher runs with fewer k-points, on the structure relaxed from parallel spins. With the two compared states relaxed and with the full k-points, this state lies 10.0 meV per magnetic atom below the state with weak moments. The atoms that count as magnetic here are 2/3 of the La."]}}